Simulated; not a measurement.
{"defect": "interstitial H", "place": "4.4 Å into the amorphous Al₂O₃ from interface 1, the upper As-terminated (001) face of GaAs under Al₂O₃", "stack": "Al₂O₃ on As-terminated GaAs(001)", "series": ["interstitial H in a stack of Al₂O₃ on As-terminated GaAs(001), by its depth at interface 1, the upper As-terminated (001) face of GaAs under Al₂O₃"], "model": "The clean cell has 242 atoms and is 11.3 × 11.3 Å in the plane. It repeats 19 Å of GaAs and 12 Å of amorphous Al₂O₃, with no vacuum. The cell is a periodic stack of 19 Å of GaAs(001), at its own r²SCAN lattice in the plane, and 12 Å of amorphous Al₂O₃, of about 3.1 g/cm³. The channel's two faces have 12 As–Al and 4 As–H bonds, and 4 As–As between their own atoms. The film has just enough oxygen to close every shell. The learned potentials NEP89 and PET-MAD melted the film and cooled it over about 110 ps, with restraints that kept the faces' chosen bonds, the layers and a small dipole, and kept it from crystallising. It was chosen from several such quenches for a clean gap and a weak field in the channel, in r²SCAN. r²SCAN made and undid 24 defects in it, to let it settle, and relaxed its atoms and its period. A real interface has many local structures, and this is only one model. Its faces' As was allowed to bond to the film's metal but not to O, which sets a large dipole. Eight As atoms there are threefold. In HSE06 the film's bands, and probably its defects' levels with them, lie 1.0 eV lower against the channel than on a cation-terminated (001) face, and the barrier for electrons is 0.4 eV in place of 1.4. Measured barriers are nearer the latter.", "method": "Plane-wave PAW DFT in our DFT code, with waves that fade out about a cutoff of 510 eV and end at 561, the one k-point (¼, ¼, ¼) and 0.01 eV of Gaussian smearing. The meta-GGA r²SCAN and the screened hybrid HSE06 each relaxed all the atoms, at a fixed lattice. The learned potential PET-MAD, which knows no charge, relaxed 74 starts near this site and proposed 32 forms. Rough neutral single points, and then the relaxed states' orbitals, suggested which charges could be stable with the Fermi level between about -1.6 and 1.5 eV on HSE06's scale below. No charge past ±4 was tried, nor past ±2 in a cell that differs from the clean one only by an O atom or an added H. r²SCAN relaxed the likeliest forms, and some that were built by rule, with the charge +1, 0 or −1. In each charge that it held, it also relaxed any new form among the lowest two that another learned potential found from those forms and 32 or more distortions. That search had two rounds, whose starts and forms are counted together, repeats included. The second had more and other distortions, and handed up to twice as many forms to r²SCAN. HSE06 relaxed the lowest of them and further starts, with the charge +1 or −1. Each charge's lowest state was then solved again, in every functional, with a free spin and a search for lower electronic states. A charge counts only if it stays at the defect. Its periodic images are removed by this study's own solution of Komsa and Pasquarello's model, with a Gaussian charge and a fitted dipole between layers of calculated permittivity, lined up at the far atoms. As a check, HSE06 relaxed each state again in a cell of twice the area, without that search. A layer's band edges are calculated apart, in the same functional on a k-mesh, and lined up by the potential at its inner atoms. They are the bulk material's, and lack a thin layer's confinement, though a monolayer's are those of the lone sheet. A crystal's have r²SCAN's shift from spin–orbit coupling, which nothing else has, and a glass's lie in the tails of its bands. No energy has vibrations or temperature.", "known_errors": "Against 10 measured levels of dangling bonds at Si and SiC under SiO₂, HSE06 was 0.58 eV off on average (28% of the gap). That failed our check, as it did no better between like cases than predicting no change. On Si its +1/0 levels were on average 0.31 eV too low (28%), and its 0/−1 levels 0.13 eV too high (12%). On SiC those of a C adatom over a second-layer C, which may not be the measured centre, were 2.01 eV too high (62%). Against 46 measured levels of main-group defects in bulk crystals, placed in the middle of such stacks' channels, HSE06 gave a value for 43, and was 0.13 eV off on average (7% of the gap). That missed our marks, but beat predicting no change between like cases. Against 24 measured levels of transition metals placed likewise, HSE06 was 0.18 eV off on average (13% of the gap). That passed our check. Against 9 measured levels in insulators, which are less surely assigned, HSE06 gave a value for 7, and was 0.54 eV off on average (8% of the insulator's calculated gap), mostly too low. That missed our marks, but beat predicting no change between like cases. Against 36 measured valence offsets at insulators, HSE06 was 0.73 eV off on average (36% of their size), mostly too low. That missed our marks, but beat predicting no change between like cases. HSE06's isotropic hyperfine couplings were a median of 22% from 9 measured ones. That missed our marks, but beat predicting no change between like cases. This stack's HSE06 barrier for holes from GaAs into amorphous Al₂O₃, as a mean over its interfaces, is 1.01 eV (36%) over the median of 3 laboratories' measurements, which span 0.7 eV. This stack's HSE06 barrier for electrons from the valence edge of GaAs into amorphous Al₂O₃, as a mean over its interfaces, is 1.87 eV (54%) under the median of 2 laboratories' measurements. A 4×4 k-mesh moved r²SCAN's formation energies of seven defects by up to 0.03 eV (about 1%) in a stack on Si that is 12 Å wide, and a Si vacancy's by 0.18 eV (about 5%) in one of 11 Å. The search for forms had one round unless the method says two, and it can miss a lower one, above all in a glass. After one round, a harder search put some charge over 0.1 eV lower in r²SCAN in 18 of 70 random defects, by 0.55 eV on average (19% of those formation energies) and up to 1.3. After two, a third round did so in 8 of 50 others, by 0.47 eV on average (23% of those formation energies) and up to 1.0. A state with fewer than two unpaired electrons had our DFT code's light search for lower electronic states, and its standard one lowered none of 180 such states. In 139 defects, VASP's r²SCAN levels on the same structures differed by 0.02 eV on average (0.8% of the first layer's HSE06 gap).", "notes": ["The defect may have further levels in its own layer's wider gap, since a charge whose orbital lies in the bands of GaAs can't be kept on it here."], "conventions": "Edges, levels and orbitals count from each functional's own valence edge of GaAs, where that layer comes nearest to the defect. A formation energy has the Fermi level there, and exchanges atoms with H₂ molecules. Atoms keep their numbers in the clean stack. The near atoms' places count from the defect's centre, with z across the layers. Each is at its periodic image nearest that, so a bond may cross the cell's edge. An IAO charge is an atom's charge in our DFT code's intrinsic atomic orbitals. A distortion includes any shift of whole layers against each other, which so small a cell can exaggerate.", "band_edges_eV": {"HSE06": {"GaAs": {"valence": 0.0, "conduction": 1.25}, "amorphous Al₂O₃": {"valence": -3.91, "conduction": 1.52}}, "HISS": {"GaAs": {"valence": 0.0, "conduction": 1.62}, "amorphous Al₂O₃": {"valence": -4.51, "conduction": 2.0}}, "TASK": {"GaAs": {"valence": 0.0, "conduction": 1.56}, "amorphous Al₂O₃": {"valence": -3.64, "conduction": 2.48}}, "r²SCAN": {"GaAs": {"valence": 0.0, "conduction": 0.85}, "amorphous Al₂O₃": {"valence": -3.28, "conduction": 1.09}}, "G₀W₀ from HSE06, in the bulk crystal, on HSE06's scale, with no like correction to the defect's levels": {"known_error": "G₀W₀'s edges aren't shown to be better than the hybrids'. It has no vertex terms or vibrations, its gap of Si is 1.41 eV, or 26% over the 1.12 measured at room temperature, and a start from r²SCAN made seven crystals' gaps 6 to 15% narrower.", "GaAs": {"valence": -0.58, "conduction": 0.91}}}, "lowest held charges as the Fermi level rises through the gap of GaAs": {"HSE06": ["+1", "−1"], "HISS": ["+1", "−1"], "TASK": ["−1"], "r²SCAN": ["−1"]}, "charge_transition_levels": [{"charges": "+1/−1", "eV": {"HSE06": 0.17, "HISS": 0.31, "TASK": -0.13, "r²SCAN": -0.12}, "against GaAs": {"in the gap": ["HSE06", "HISS"], "under the valence edge": ["TASK", "r²SCAN"]}, "in_HSE06": {"both_charges_can_be_the_lowest": true, "mass_weighted_distortion_angstrom_root_u": 13.4, "note": "The two charges differ in their bonds, so the distortion and any relaxation energy include that rebonding, which may have a barrier.", "from the edges of GaAs, eV": {"over_valence": 0.17, "under_conduction": 1.08}, "from the edges of amorphous Al₂O₃, eV": {"over_valence": 4.08, "under_conduction": 1.35}, "eV in a cell of twice the area": 0.08}}], "charge_states": [{"charge": "+1", "formation_energy_eV": {"HSE06": 0.27, "HISS": 0.15, "r²SCAN": 0.56}, "in_HSE06": {"net_spin_moment_mu_B": 0, "atoms": [{"atom": "H243", "bonds_angstrom": {"O172": 0.955}, "iao_charge": 0.37}, {"atom": "Al128", "bonds_angstrom": {"O139": 1.779, "O164": 1.791, "O112": 1.839, "As98": 2.5}, "bond_angles_degrees": [103.2, 105.1, 109.6, 111.7, 113.4, 113.5], "iao_charge": 1.15, "iao_charge_in_the_clean_stack": 1.35}, {"atom": "O172", "bonds_angstrom": {"H243": 0.955, "Al191": 1.758}, "bond_angles_degrees": [114.9], "iao_charge": -0.85, "iao_charge_in_the_clean_stack": -0.91}, {"atom": "Al190", "bonds_angstrom": {"O199": 1.727, "O201": 1.753, "O156": 1.801, "O131": 1.809}, "bond_angles_degrees": [101.0, 104.5, 104.7, 107.6, 116.3, 121.1], "iao_charge": 1.39, "iao_charge_in_the_clean_stack": 1.35}], "new_bonds_angstrom": {"As98–Al128": 2.5, "O172–H243": 0.95}, "broken_bonds_angstrom": {"Al128–O172": 3.32, "O172–Al190": 3.05}, "largest_move_of_a_host_atom_angstrom": {"within 5 Å": 1.44, "beyond": 0.18}, "included_correction_for_periodic_images_eV": -0.01, "near_atoms_angstrom": {"H243": [0.0, 0.0, 0.0], "O172": [-0.89, -0.22, 0.28], "Al191": [-1.11, -0.3, 2.02], "O222": [0.6, 0.49, 2.5], "O164": [-0.72, 0.73, -2.55], "O156": [1.15, -2.51, -0.05], "O241": [-2.0, 2.3, -0.27], "O199": [-0.81, -2.1, 2.18], "O129": [0.94, 3.01, 0.53], "Al190": [-0.24, -3.13, 0.92], "Al207": [1.01, 2.2, 2.2], "O112": [-0.34, -2.28, -2.41], "Al234": [1.4, -2.39, -1.85], "Al119": [-1.83, 2.0, -1.97], "Al128": [-1.41, -0.88, -2.93], "O115": [2.73, -0.97, 1.73], "Al226": [-0.81, 3.29, 0.61], "O139": [-2.99, -0.85, -2.11], "O201": [-1.34, -3.8, -0.27], "O131": [0.31, -4.63, 1.77], "As98": [-1.95, -1.1, -5.37]}}, "change of HSE06's formation energy in a cell of twice the area, eV": 0.12, "higher_forms_without_the_electronic_search": {"r²SCAN": [{"eV_higher": 0.35, "net_spin_moment_mu_B": 0, "new_bonds_angstrom": {"O172–H243": 0.97}, "broken_bonds_angstrom": {"O172–Al190": 3.0}}, {"eV_higher": 0.66, "net_spin_moment_mu_B": 0, "new_bonds_angstrom": {"As101–Al144": 2.44, "O129–H243": 0.97}, "broken_bonds_angstrom": {"O129–Al165": 2.87, "Al144–O170": 3.11, "O172–Al190": 2.8}}, {"eV_higher": 0.96, "net_spin_moment_mu_B": 0, "new_bonds_angstrom": {"O126–H243": 0.97}, "broken_bonds_angstrom": {"O126–Al213": 2.87, "O172–Al190": 2.83}}, {"eV_higher": 0.99, "net_spin_moment_mu_B": 0, "new_bonds_angstrom": {"O218–H243": 0.97}}, {"eV_higher": 1.42, "net_spin_moment_mu_B": 0, "new_bonds_angstrom": {"O218–H243": 1.0}, "broken_bonds_angstrom": {"O172–Al190": 2.76, "O218–Al230": 2.76}}]}}, {"charge": "−1", "formation_energy_eV": {"HSE06": 0.61, "HISS": 0.76, "r²SCAN": 0.33}, "in_HSE06": {"net_spin_moment_mu_B": 0, "atoms": [{"atom": "H243", "bonds_angstrom": {"Al226": 1.736, "Al114": 1.87}, "bond_angles_degrees": [100.5], "iao_charge": -0.24}, {"atom": "Al174", "bonds_angstrom": {"O175": 1.792, "O147": 1.847, "O205": 1.865, "O228": 1.889, "O132": 2.008}, "iao_charge": 1.3, "iao_charge_in_the_clean_stack": 1.34}, {"atom": "O203", "bonds_angstrom": {"Al124": 1.743, "Al141": 1.762}, "bond_angles_degrees": [118.7], "iao_charge": -0.9, "iao_charge_in_the_clean_stack": -0.89}], "new_bonds_angstrom": {"Al114–H243": 1.87, "Al174–O228": 1.89, "Al226–H243": 1.74}, "broken_bonds_angstrom": {"Al174–O203": 2.3}, "largest_move_of_a_host_atom_angstrom": {"within 5 Å": 1.36, "beyond": 0.25}, "included_correction_for_periodic_images_eV": 0.04, "near_atoms_angstrom": {"O172": [-0.9, -1.11, 0.15], "Al128": [-1.15, -0.9, -1.56], "Al191": [-1.11, -0.49, 1.87], "O164": [-0.62, 0.69, -2.18], "O222": [0.56, 0.43, 2.28], "O156": [1.27, -2.69, -0.06], "O241": [-1.99, 2.29, -0.23], "Al190": [-0.31, -2.98, 0.78], "Al207": [0.96, 2.2, 2.12], "O199": [-0.66, -2.19, 2.29], "O112": [-0.26, -2.37, -2.22], "O129": [0.88, 3.09, 0.49], "Al119": [-1.8, 2.01, -1.94], "O115": [2.75, -1.01, 1.68], "Al234": [1.52, -2.51, -1.84], "Al226": [-0.92, 3.48, 0.63], "O205": [-0.75, 2.78, 2.29], "Al124": [-3.68, 2.37, 0.43], "H243": [-1.03, 4.84, -0.44], "O228": [-2.38, 4.34, 1.3], "O203": [-4.0, 2.49, 2.14], "Al174": [-2.22, 3.63, 3.05], "O147": [-2.5, 2.25, 4.24], "Al114": [-2.27, -5.44, 0.47], "O175": [-1.42, 5.13, 3.62], "Al141": [-4.97, 3.84, 2.72], "O132": [-3.79, 4.76, 3.59]}}, "change of HSE06's formation energy in a cell of twice the area, eV": -0.05, "higher_forms_without_the_electronic_search": {"r²SCAN": [{"eV_higher": 0.21, "net_spin_moment_mu_B": 0, "new_bonds_angstrom": {"As101–Al234": 2.49, "Al119–O139": 1.76, "Al119–O172": 1.79, "Al128–O156": 1.95, "Al128–H243": 1.58}, "broken_bonds_angstrom": {"Al119–O189": 3.39, "Al119–O238": 3.03, "Al128–O139": 3.61, "O132–Al174": 2.74, "O156–Al234": 3.42, "O172–Al190": 2.93}}, {"eV_higher": 0.35, "net_spin_moment_mu_B": 0, "new_bonds_angstrom": {"Al165–H243": 1.93, "Al226–H243": 1.7}, "broken_bonds_angstrom": {"O109–Al207": 2.78}}, {"eV_higher": 0.45, "net_spin_moment_mu_B": 0, "new_bonds_angstrom": {"Al128–H243": 1.85, "Al234–H243": 1.72}}, {"eV_higher": 0.52, "net_spin_moment_mu_B": 0, "new_bonds_angstrom": {"Al128–H243": 1.91, "Al234–H243": 1.7}, "broken_bonds_angstrom": {"O132–Al174": 2.51, "O172–Al190": 2.73}}, {"eV_higher": 0.58, "net_spin_moment_mu_B": 0, "new_bonds_angstrom": {"Al192–H243": 1.71}, "broken_bonds_angstrom": {"O189–Al192": 3.01}}, {"eV_higher": 0.85, "net_spin_moment_mu_B": 0, "new_bonds_angstrom": {"O126–Al192": 1.86, "Al192–H243": 1.6}, "broken_bonds_angstrom": {"As103–Al192": 3.37, "O126–Al152": 2.46, "O132–Al174": 2.61, "O189–Al192": 3.43}}, {"eV_higher": 0.93, "net_spin_moment_mu_B": 0, "new_bonds_angstrom": {"Al151–H243": 1.68}, "broken_bonds_angstrom": {"O132–Al174": 2.58, "O172–Al190": 2.77, "O215–Al223": 2.78}}, {"eV_higher": 1.15, "net_spin_moment_mu_B": 0, "new_bonds_angstrom": {"Al144–O218": 1.9, "Al160–O186": 1.89, "Al192–H243": 1.88, "Al230–H243": 1.89}, "broken_bonds_angstrom": {"Al165–O186": 3.05, "O172–Al190": 2.77, "O218–Al230": 3.3}}]}}], "charges_tried_and_not_held": {"r²SCAN": {"0": "the charge or a change of bonds went elsewhere in the stack"}}, "agreement_of_the_functionals": {"formation_energies_of_one_sign": "2 of 2"}, "run_times": ["r²SCAN relaxation in our DFT code (242 atoms): 146 s on 16 vCPUs (AMD EPYC).", "search of the defect's forms with the learned potential PET-MAD, 2 runs (243 atoms): 556 to 653 s each on 16 vCPUs (AMD EPYC).", "r²SCAN single point with a search for lower states in our DFT code (242 atoms): 100 s on 32 vCPUs (AMD EPYC).", "r²SCAN rough single points on the proposed forms in our DFT code, 7 runs (243 atoms): 211 to 245 s each on 16 vCPUs (AMD EPYC 9755, Intel Xeon 6975P-C).", "r²SCAN relaxation in our DFT code, 27 runs (242 to 243 atoms): 13 to 30 s each on one H100.", "relaxations with a learned potential, and not DFT, 4 runs (243 atoms): 12 to 18 s each on one shared H100.", "r²SCAN single point with a search for lower states in our DFT code, 3 runs (243 atoms): 14 to 15 s each on one H100.", "HSE06 relaxation in our DFT code, 2 runs (242 to 484 atoms): 32 to 51 s each on one H200.", "HSE06 single point with a search for lower states in our DFT code (242 atoms): 48 s on one H200.", "HSE06 relaxation in our DFT code, 4 runs (243 to 485 atoms): 19 to 66 s each on one H100.", "HSE06 single point with a search for lower states in our DFT code, 2 runs (243 atoms): 46 s each on one H100.", "HISS single point with a search for lower states in our DFT code, 2 runs (243 atoms): 61 to 62 s each on one H100.", "HISS single point with a search for lower states in our DFT code (242 atoms): 74 s on one H200.", "TASK single point with a search for lower states in our DFT code, 2 runs (243 atoms): 14 to 15 s each on one H100.", "TASK single point with a search for lower states in our DFT code (242 atoms): 99 s on 32 vCPUs (AMD EPYC)."]}